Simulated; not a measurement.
{"title": "Dissociative adsorption, on bare Nb(110): N₂H₄ dissociates at its N–N bond", "sort": "dissociative adsorption", "process": "Steps of this sort occur in chemical vapour and atomic layer deposition. These molecules and this surface are one of many combinations that were calculated for comparison, and need not be a working process.", "equation": "N₂H₄ → NH₂* + NH₂*", "notation": "A star marks what is bound to the surface.", "surface": "bare Nb(110)", "molecules": ["N₂H₄, hydrazine"], "series": [{"series": "on several surfaces: N₂H₄ dissociates at its N–N bond", "what_changes": "the surface", "here": "bare Nb(110)"}], "method": {"slab": "The slab was cut from the bulk crystal, with 4 atomic layers. The lowest 2 are held at the bulk's places. The cell has r²SCAN+rVV10's own lattice constants. For this record DFT relaxed all but the 32 held atoms of the slab's 64 (Nb₆₄), in a periodic cell of 11.41 by 11.41 Å at 109° (1.23 nm²) that is 22.5 Å high.", "dft": "Plane-wave PAW DFT in our DFT code, with a cutoff of 510 eV (around which the plane waves fade out), a 3×3 mesh of k-points centred on Γ, Gaussian smearing of 0.2 eV and a dipole correction. Each gas is one molecule in a box, at the same cutoff. Structures were converged on r²SCAN+rVV10's own forces, to 0.03 eV/Å unless a doubt says otherwise, by our optimiser, in which a learned potential only chooses the next point. Each energy is then a single point with a search for lower electronic states, magnetic ones included. The values in rev-vdW-DF2 and RPBE are such single points on r²SCAN+rVV10's structures, and not those methods' own minima or saddles. RPBE has no dispersion term, so can put a state that dispersion binds, as it does a large adsorbed molecule, far too high.", "search": "Paths were searched with the potential PET-MAD (PET-MAD-S 1.6, learned from r²SCAN without spin), with D3(BJ) added. From 3 choices of reacting atoms it relaxed 224 poses with the bonds half made, tried to climb from 44 of them to saddles, and drove the bonds from 20 other starts, and found 17 paths, repeats included. The choices were of these sorts: over one Nb atom; with the molecule's N brought to a Nb atom bonded to ten Nb, and its N to a Nb atom bonded to ten Nb. A second learned potential made 173 further searches for saddles and relaxed 200 poses of the adsorbed gas. 7 of the lowest paths were then tried in DFT. The record gives one that runs downhill from the gas if there is one, and otherwise the lowest, preferring those without side reactions. Each saddle has a negative curvature in DFT, and was followed down on both sides. A lower path, or another reaction altogether, may exist. Any barrier between the gas and the path's start wasn't searched for in DFT.", "zero_point_terms": "They are harmonic, from the vibrations of 7 atoms at and around the reacting bonds, with all the others held. Each is for r²SCAN+rVV10's own states, and needn't suit a method whose value is between others.", "warnings": "The optimiser's points go through the program's interface for dynamics, which can warn of a trajectory's energy whenever the search jumps to an unrelated structure. A real change of electronic state at a given structure shows against its single point, and is then listed as a doubt."}, "known_errors": ["This sort of step missed our check against measurements. Against 10 barriers from the gas to the dissociation of H₂, CH₄ and NH₃ on elemental metals, derived from experiments, r²SCAN+rVV10 was off by 0.34 eV on average (55% of their mean size), and too low in 9. Of 24 differences over 0.3 eV between those cases, r²SCAN+rVV10 had the right sign in 24, and was off by 0.26 eV (35%) on average. Most of the references are for a rigid face, where ours relaxes. That of H₂ on Ru is on the way in from the gas, where ours is a later saddle. No precursor was checked.", "In 97 random steps of this kind, searched with one potential, a second search with twice the tries found a path more than 0.1 eV lower, or one with no barrier, in 16, where barriers averaged 0.9 eV. Three slower ones hadn't ended, and neither search can find a mechanism that wasn't among its routes.", "On our structures, mostly of non-metals, VASP's single points repeated 133 of r²SCAN+rVV10's barriers to 0.008 eV on average (1% of their mean size), and 159 reaction energies to 0.012 eV (1%). A finer k-mesh moved such values by under 0.01 eV on average (under 1%), and by 0.17 eV at most.", "Energies are electronic ones, extrapolated to no smearing, with no zero-point, thermal or entropy terms and no spin–orbit coupling. They hold for this slab and coverage, and the slab's size wasn't varied for this case."], "reacting_bonds": {"site_and_mechanism": "over one Nb atom", "bonds_to_break": ["N65–N66"], "pairs_that_the_search_drew_together": ["N65–Nb52", "N66–Nb52"]}, "outcome": "One saddle was found on the path.", "values": [{"quantity": "barrier", "definition": "The energy of the saddle less that of the adsorbed complex. The path itself starts 0.16 eV above the latter, and no barrier between those two was calculated.", "eV": {"r²SCAN+rVV10": 0.28, "rev-vdW-DF2": 0.34, "RPBE": 0.5}, "agreement": "The slab's 2 methods with dispersion span 0.06 eV, or 21% of r²SCAN+rVV10's value.", "zero_point_term_to_add_eV": {"r²SCAN+rVV10": -0.15}}, {"quantity": "saddle's energy from the gas", "definition": "The energy of the saddle less that of the reactants apart. It's negative where the saddle lies below the gas's level.", "eV": {"r²SCAN+rVV10": -1.44, "rev-vdW-DF2": -1.21, "RPBE": -0.32}, "agreement": "The slab's 2 methods with dispersion agree on the sign, and span 0.23 eV, or 16% of r²SCAN+rVV10's value. RPBE, without dispersion, has the same sign as r²SCAN+rVV10.", "zero_point_term_to_add_eV": {"r²SCAN+rVV10": -0.09}}, {"quantity": "reverse barrier", "definition": "The energy of the saddle less that of the path's end.", "eV": {"r²SCAN+rVV10": 3.66, "rev-vdW-DF2": 3.34, "RPBE": 3.29}, "agreement": "The slab's 2 methods with dispersion span 0.32 eV, or 9% of r²SCAN+rVV10's value.", "zero_point_term_to_add_eV": {"r²SCAN+rVV10": 0.08}}, {"quantity": "adsorption energy", "definition": "The energy of the adsorbed complex less that of the reactants apart. It's negative where the gas binds, before it reacts. Only places near the reacting sites were searched.", "eV": {"r²SCAN+rVV10": -1.72, "rev-vdW-DF2": -1.54, "RPBE": -0.82}, "agreement": "The slab's 2 methods with dispersion agree on the sign, and span 0.18 eV, or 10% of r²SCAN+rVV10's value. RPBE, without dispersion, has the same sign as r²SCAN+rVV10.", "zero_point_term_to_add_eV": {"r²SCAN+rVV10": 0.06}}, {"quantity": "reaction energy", "definition": "The energy of the path's end less that of the reactants apart. It's negative where the step releases energy. The product is the minimum in which this path ends, and may not be the lowest.", "eV": {"r²SCAN+rVV10": -5.1, "rev-vdW-DF2": -4.55, "RPBE": -3.61}, "agreement": "The slab's 2 methods with dispersion agree on the sign, and span 0.55 eV, or 11% of r²SCAN+rVV10's value. RPBE, without dispersion, has the same sign as r²SCAN+rVV10.", "zero_point_term_to_add_eV": {"r²SCAN+rVV10": -0.16}}], "rate_constants": {"about": "log₁₀ of rates in s⁻¹ over one saddle at one site, by harmonic transition-state theory. Each takes its method's energies, and r²SCAN+rVV10's quantum vibrations of the atoms that the zero-point terms cover, with those under 50 cm⁻¹ raised to that. The spread is that of the methods with dispersion. It isn't the whole error, since tunnelling, other paths, anharmonic motion and the other atoms' entropy are left out. None is given where a barrier is too low for the theory, or from a molecule that the method binds by under 3kT. They haven't been checked against measurements, and aren't rates of growth or etching.", "tables": [{"of": "From the adsorbed complex over the saddle. The molecule can desorb instead, so this doesn't rank gases by how readily they react.", "rates": [{"celsius": 100, "log10_per_second": {"r²SCAN+rVV10": 10.7, "rev-vdW-DF2": 10.0, "RPBE": 7.8}, "spread_in_decades": 0.7}, {"celsius": 200, "log10_per_second": {"r²SCAN+rVV10": 11.2, "rev-vdW-DF2": 10.6, "RPBE": 8.9}, "spread_in_decades": 0.6}, {"celsius": 300, "log10_per_second": {"r²SCAN+rVV10": 11.5, "rev-vdW-DF2": 11.0, "RPBE": 9.6}, "spread_in_decades": 0.5}, {"celsius": 400, "log10_per_second": {"r²SCAN+rVV10": 11.7, "rev-vdW-DF2": 11.3, "RPBE": 10.1}, "spread_in_decades": 0.4}]}, {"of": "Backwards from the path's end over the saddle.", "rates": [{"celsius": 100, "log10_per_second": {"r²SCAN+rVV10": -38.3, "rev-vdW-DF2": -33.9, "RPBE": -33.2}, "spread_in_decades": 4.4}, {"celsius": 200, "log10_per_second": {"r²SCAN+rVV10": -27.7, "rev-vdW-DF2": -24.3, "RPBE": -23.7}, "spread_in_decades": 3.4}, {"celsius": 300, "log10_per_second": {"r²SCAN+rVV10": -20.8, "rev-vdW-DF2": -18.0, "RPBE": -17.5}, "spread_in_decades": 2.8}, {"celsius": 400, "log10_per_second": {"r²SCAN+rVV10": -16.0, "rev-vdW-DF2": -13.6, "RPBE": -13.2}, "spread_in_decades": 2.4}]}]}, "notes": ["A separate search over sites and conformers found no product of this equation alone that lies more than 0.05 eV below this path's."], "states": {"about": "All of these are r²SCAN+rVV10's, unless a key names another method. An atom's number is its place in the cell, and a bonded neighbour is any atom within about 1.3 times the sum of the covalent radii, which at a saddle can be a mere contact. Energies count from the surface before the step, with any arriving gas far away. An imaginary wavenumber is from DFT's curvature along a direction that the optimiser's model gave, so its size is a lower limit. Stiff vibrations are the harmonic ones above 1300 cm⁻¹, of the atoms around the reacting bonds alone. Where a molecule has no bound empty level, its LUMO is a state of its box. A d band's centre is taken from 10 eV below the Fermi level to 5 eV above. The dipole is the whole cell's, and is positive where its positive end is on top.", "in_order": [{"state": "the surface before the step", "is": "a minimum", "bonded_neighbours_Å": {"Nb52": "10 Nb at 2.78 to 3.29"}, "bader_charges_e": {"Nb52": -0.11}, "work_function_eV": 4.67, "d_band_centres_from_the_fermi_level_eV": {"Nb52": 0.74}, "dipole_e_Å": 0.04}, {"state": "the arriving gas", "is": "a molecule of N₂H₄", "lengths_Å": {"N65–N66": 1.43}, "stiff_vibrations_per_cm": [1305, 1338, 1673, 1686, 3441, 3453, 3547, 3556], "bonded_neighbours_Å": {"N65": "H68 1.01, H67 1.02, N66 1.43", "N66": "H69 1.01, H70 1.02, N65 1.43"}, "bader_charges_e": {"N65": -0.69, "N66": -0.69}, "homo_lumo_gap_eV": {"r²SCAN+rVV10": 5.77}}, {"state": "the adsorbed complex", "is": "a minimum off the path, the lowest that was found with the gas whole, which may lie at another site", "energy_eV": -1.72, "lengths_Å": {"N65–N66": 1.46, "N65–Nb52": 2.37, "N66–Nb49": 2.37}, "stiff_vibrations_per_cm": [1367, 1591, 1593, 3355, 3361, 3446, 3452], "bonded_neighbours_Å": {"Nb49": "N66 2.37, 10 Nb at 2.77 to 3.37", "Nb52": "N65 2.37, 10 Nb at 2.77 to 3.37", "N65": "H68 1.02, H67 1.02, N66 1.46, Nb52 2.37", "N66": "H69 1.02, H70 1.02, N65 1.46, Nb49 2.37"}, "bader_charges_e": {"Nb49": 0.17, "Nb52": 0.17, "N65": -0.8, "N66": -0.8, "sum over the atoms from the gas": -0.03}, "work_function_eV": 3.64, "dipole_e_Å": 0.73, "other_bonds_since_the_reactants": "Nb49–N66 formed"}, {"state": "the path's start", "is": "a minimum", "energy_eV": -1.57, "lengths_Å": {"N65–N66": 1.48, "N65–Nb52": 2.38, "N66–Nb52": 3.07}, "other_bonds_since_the_reactants": "Nb53–N66 formed"}, {"state": "the saddle", "is": "a saddle", "energy_eV": -1.44, "lengths_Å": {"N65–N66": 1.69, "N65–Nb52": 2.3, "N66–Nb52": 3.02}, "imaginary_wavenumber_per_cm": 598, "stiff_vibrations_per_cm": [1468, 1479, 3060, 3065, 3363, 3369], "bonded_neighbours_Å": {"Nb52": "N65 2.30, 10 Nb at 2.80 to 3.45", "N65": "H67 1.03, H68 1.04, N66 1.69, Nb52 2.30, Nb49 2.63", "N66": "H70 1.03, H69 1.04, N65 1.69, Nb53 2.30, Nb56 2.62"}, "bader_charges_e": {"Nb52": 0.12, "N65": -0.94, "N66": -0.95, "sum over the atoms from the gas": -0.37}, "work_function_eV": 3.85, "dipole_e_Å": 0.59, "other_bonds_since_the_reactants": "Nb49–N65, Nb53–N66 and Nb56–N66 formed"}, {"state": "the path's end", "is": "a minimum", "energy_eV": -5.1, "lengths_Å": {"N65–N66": 5.15, "N65–Nb52": 2.59, "N66–Nb52": 4.11}, "stiff_vibrations_per_cm": [1547, 1550, 3313, 3314, 3397, 3399], "bonded_neighbours_Å": {"Nb52": "N65 2.59, 10 Nb at 2.75 to 3.30", "N65": "H67 1.02, H68 1.03, Nb64 2.25, Nb49 2.25, Nb52 2.59", "N66": "H70 1.02, H69 1.03, Nb56 2.24, Nb57 2.25, Nb53 2.59"}, "bader_charges_e": {"Nb52": 0.01, "N65": -1.4, "N66": -1.4, "sum over the atoms from the gas": -1.34}, "work_function_eV": 4.02, "dipole_e_Å": 0.47, "other_bonds_since_the_reactants": "Nb49–N65, Nb53–N66, Nb56–N66, Nb57–N66 and Nb64–N65 formed"}]}, "structures": {"about": "Positions in Å of the reacting groups and the atoms that hold them, with the vacuum along +z. The slab is periodic in its plane, so two bonded atoms may be printed a cell apart. The minima and saddles are r²SCAN+rVV10's.", "the path's start": "Nb49 3.72 5.41 12.89; Nb52 4.68 2.65 12.96; Nb53 6.73 5.42 12.96; Nb56 7.69 2.66 12.89; Nb57 9.54 5.37 12.90; Nb64 1.88 2.70 12.90; N65 4.99 3.87 14.98; N66 6.44 4.17 14.97; H67 4.75 3.26 15.77; H68 4.53 4.78 15.16; H69 6.90 3.26 15.15; H70 6.70 4.78 15.75", "the saddle": "Nb49 3.74 5.39 12.92; Nb52 4.68 2.65 12.94; Nb53 6.73 5.42 12.94; Nb56 7.67 2.68 12.92; Nb57 9.54 5.37 12.91; Nb64 1.88 2.70 12.91; N65 4.87 3.96 14.82; N66 6.55 4.11 14.81; H67 4.60 3.36 15.61; H68 4.60 4.93 15.09; H69 6.82 3.14 15.09; H70 6.83 4.71 15.60", "the path's end": "Nb49 3.82 5.38 12.98; Nb52 4.83 2.64 12.89; Nb53 6.58 5.42 12.89; Nb56 7.59 2.69 12.98; Nb57 9.47 5.43 12.97; Nb64 1.94 2.64 12.97; N65 3.14 3.83 14.46; N66 8.27 4.24 14.46; H67 2.50 4.27 15.12; H68 3.80 3.36 15.08; H69 7.61 4.70 15.09; H70 8.92 3.80 15.12"}, "run_times": ["search for the step's paths with the learned potential PET-MAD and D3(BJ) (70 atoms): 2,475 s on 16 vCPUs (AMD EPYC).", "first guesses at the step's saddles with the learned potential PET-MAD and D3(BJ) (70 atoms): 141 s on 16 vCPUs (Intel Xeon).", "searches for saddles and their ends with a learned potential, and not DFT, 3 runs (70 atoms): 24 to 71 s each on one shared H100.", "turning groups about their bonds, with no energies: 3 s on 4 vCPUs (AMD EPYC).", "relaxations with a learned potential, and not DFT, 2 runs (70 atoms): 16 to 30 s each on one shared H100.", "checks of the proposed structures with the learned potential PET-MAD and D3(BJ), 2 runs (70 atoms): 10 to 78 s each on 8 vCPUs (Intel Xeon).", "r²SCAN+rVV10 relaxation in our DFT code, with the learned potential PET-MAD choosing the steps, 8 runs (64 to 70 atoms): 127 to 426 s each on 16 vCPUs (AMD EPYC, Intel Xeon).", "r²SCAN+rVV10 single point in our DFT code, with a search for lower electronic states, 11 runs (64 to 70 atoms): 692 to 3,351 s each on 16 vCPUs (AMD EPYC, Intel Xeon, Intel Xeon 6975P-C).", "r²SCAN+rVV10 relaxation of a molecule in our DFT code, with the learned potential PET-MAD choosing the steps (6 atoms): 12 s on 8 vCPUs (AMD EPYC).", "r²SCAN+rVV10 single point of a molecule in our DFT code, with a search for lower electronic states (6 atoms): 12 s on 8 vCPUs (AMD EPYC).", "r²SCAN+rVV10 search for saddles and their ends in our DFT code, with the learned potential PET-MAD choosing the steps (70 atoms): 10,017 s on 16 vCPUs (AMD EPYC).", "search for the lowest product with the learned potential PET-MAD and D3(BJ) (70 atoms): 259 s on 16 vCPUs (AMD EPYC).", "rev-vdW-DF2 single point of a molecule in our DFT code, with a search for lower electronic states (6 atoms): 9 s on 8 vCPUs (AMD EPYC).", "RPBE single point of a molecule in our DFT code, with a search for lower electronic states (6 atoms): 5 s on 8 vCPUs (AMD EPYC).", "rev-vdW-DF2 single point in our DFT code, with a search for lower electronic states (64 atoms): 428 s on 16 vCPUs (Intel Xeon).", "RPBE single point in our DFT code, with a search for lower electronic states (64 atoms): 538 s on 16 vCPUs (Intel Xeon).", "rev-vdW-DF2 single points on 3 structures in our DFT code, with a search for lower electronic states (70 atoms): 1,183 s on 16 vCPUs (Intel Xeon).", "RPBE single points on 3 structures in our DFT code, with a search for lower electronic states (70 atoms): 1,662 s on 16 vCPUs (Intel Xeon).", "r²SCAN+rVV10 force constants by finite differences in our DFT code, 4 runs (64 to 70 atoms): 236 to 4,626 s each on 16 vCPUs (Intel Xeon).", "r²SCAN+rVV10 force constants by finite differences in our DFT code (6 atoms): 61 s on 8 vCPUs (AMD EPYC)."]}